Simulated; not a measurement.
{"formula": "Na4PtIn3O8", "space_group": "C2/m", "property": "magnetic ground state among collinear orders", "method": {"name": "r²SCAN", "program": "dft", "known_error": "On insulators without a U in our tests, it told rightly whether a magnet has a net moment or is an antiferromagnet in 124 of 135, missed measured ordered moments by 0.4 μB on average, and gave an order to 9 of 22 that really have none. Its competing phases and elements may have used any of our builds. Put on one zero, their energies agreed within 0.13 meV per atom in nine of ten, but about one magnetic run in fifty ended in another state."}, "notes": ["The moments are spins alone, and a site's is that within a sphere whose radius is about 0.4 of its atom's shortest bond.", "A label such as O1 counts that element's sites, in the structure's order.", "The values with spin–orbit coupling rest on a further run, with no atom moved and the spins started along c. All the others leave it out.", "With spin–orbit coupling a gap in r²SCAN is usually too narrow, so it needn't be nearer the real one than the gap without.", "The magnetic orders were compared without spin–orbit coupling, which is strong on Pt, and can change which is lowest."], "caution": "Some of these results are doubtful; see the notes after them.", "values": {"magnetic_order": "antiferromagnetic", "kind_of_order_is_decided_in_this_method": true, "net_moment_μB_per_formula_unit": 0.0, "site_moments_μB": {"Pt": [0.47, -0.47], "O1": [0.17, -0.17]}, "with_spin_orbit": {"sizes_of_spin_moments_μB": {"Pt": 0.46, "O": {"from": 0.0, "to": 0.16}}}, "without_it_on_the_same_k_points": {"sizes_of_spin_moments_μB": {"Pt": 0.47, "O": {"from": 0.0, "to": 0.17}}}, "list_of_orders": [{"order": "the ground state's order (spins opposed in none of the Pt–Pt pairs at 6.39 Å and all at 6.52 Å)", "energy_meV_per_magnetic_atom": -7.0}, {"order": "spins opposed in none of the Pt–Pt pairs at 6.39 Å and 2/3 at 6.52 Å", "energy_meV_per_magnetic_atom": -6.4}, {"order": "spins opposed in all of the Pt–Pt pairs at 6.39 Å and 1/3 at 6.52 Å", "energy_meV_per_magnetic_atom": -4.2}, {"order": "spins opposed in all of the Pt–Pt pairs at 6.39 Å and 2/3 at 6.52 Å", "energy_meV_per_magnetic_atom": -3.3}, {"order": "parallel spins", "energy_meV_per_magnetic_atom": 0}]}, "structure": {"cell": {"a": 11.377, "b": 6.385, "c": 6.51, "beta": 123.97}, "sites": [["Na", "2a", 0, 0, 0], ["Na", "2b", 0, 0.5, 0], ["Na", "4e", 0.25, 0.25, 0], ["Pt", "2c", 0, 0, 0.5], ["In", "2d", 0, 0.5, 0.5], ["In", "4f", 0.25, 0.25, 0.5], ["O", "4i", 0.258, 0, 0.7311], ["O", "4i", 0.2649, 0, 0.284], ["O", "8j", 0.0133, 0.2376, 0.2957]], "relaxed_in": "r²SCAN", "starting_structure": "a calculated one from the Alexandria database"}, "ground_state": {"method": "r²SCAN", "program": "dft", "energy_above_hull_meV_per_atom": 65}, "notes_on_the_results": {"notes": ["By their coarse meshes of k-points, the list's energies can be several meV off.", "Spins are parallel out to 6.39 Å, and opposed in all of the Pt–Pt pairs at 6.52 Å and in none at 6.60 Å. With its spins parallel, the net moment is 1.00 μB per formula unit, which counts the spin outside the spheres too.", "This is the lowest state found from seven collinear starts. The list's distances and energies, per Pt, are from rougher runs with fewer k-points, on the structure relaxed from parallel spins. With the full k-points, and relaxed only where that promised a gain, this state lies 7.0 meV per Pt below parallel spins. Relaxing this order promised next to no gain, so its structure is the one to which the parallel start relaxed. The list leaves out further states, from −1.3 up.", "The ground state's band edges weren't searched for again with spin–orbit coupling, so its gap with that may be too wide.", "Without a U, the gap in r²SCAN of a compound with moments on an open d shell can be several times too narrow."]}}